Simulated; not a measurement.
{"subject": "Diffusion of Na along the Σ3 (111)[1-10] symmetric tilt boundary of Cu (fcc)", "series": ["Solutes and the host's own atoms diffusing along the Σ3 (111)[1-10] symmetric tilt boundary of Cu (fcc), in which the moving element changes", "Diffusion of Na along grain boundaries of Cu (fcc), in which the boundary changes", "Diffusion of Na along the Σ3 (111)[1-10] symmetric tilt boundary of metals, in which the host changes"], "method": "Plane-wave PAW r²SCAN, at a cutoff of 450 eV, with no spin–orbit coupling, zero-point energy, tunnelling or entropy. The periodic cell has 144 sites and one defect, 8.8 Å from its images. Its size is fixed, as are the atoms at its second boundary, 12.4 Å away. The perfect crystal's cell has 108 sites, and meshes that are about as dense. A learned potential proposed the defect's forms and the hops between them, some of several atoms at once, within about 4.5 Å of the boundary. An optimiser of ours then relaxed on r²SCAN's forces the forms that might be lowest, and the forms and saddles of the lowest routes, aiming at 0.03 eV/Å, on 6 k-points and with a Gaussian smearing of 0.25 eV. Those runs had no spin. Hops in which atoms pass from site to site in a ring round the cell were left out. Each relaxed hop was traced from end to end, in steps that move no atom by more than about 1 Å, so a short one may have no points but its ends and its top. No frequencies were calculated. Each energy is a single point on 35 k-points, with a search for lower electronic states, extrapolated from a smearing of 0.15 eV. There the program solves a few k-points and interpolates to the rest, and the search's trials take a coarser mesh. The other methods are such single points on r²SCAN's deciding structures, on 35 k-points, scaled to their own volume of Cu: PBEsol (360 eV, lengths × 0.9964) and RPBE (360 eV, lengths × 1.0269). Lengths, charges and moments are r²SCAN's. A route is a chain of hops that carries Na on without end, at least partly along the named direction, and its migration barrier is its highest point over that defect's lowest form. A guest and its vacancy or extra atom travel together, within about half the cell's width, so routes on which they part are left out. Each activation energy counts from the lowest state in its own cell, so where the boundary binds the mover it can have a higher one than the crystal and still carry more. An activation energy adds the cost of forming that defect from the lowest state of Na in the same cell, with the host's atoms taken from or given to the perfect crystal.", "known_errors": "In random cases without a gap, a second search, twice as hard and on another potential, changed the easiest direction's value by 0.03 eV on average (2% of the mean value), and by over 0.1 eV in 4 of 32, and the other direction's by 0.02 eV on average (1% of the mean value), and by over 0.1 eV in 3 of 32. In tests, mostly of metals' grain boundaries, a new search in a cell of about twice the area changed the easiest direction's value by 0.15 eV on average (8% of the mean value), and by over 0.1 eV in 7 of 12, and the other direction's by 0.13 eV on average (6% of the mean value), and by over 0.1 eV in 3 of 11. One ordered boundary or interface at 0 K isn't a real one, which is more disordered and has many routes.", "lab_check": "This sort missed its lab check, of activation energies in metals. Differences between guests in one metal were off by 0.41 eV, or 148% of their measured size. Differences between metals' self-diffusion were off by 0.50 eV, or 54% of their measured size. Most guests' measurements are of the triple product, which includes segregation, and were compared with the route's top over the guest in the perfect crystal. The median of three of our higher-energy boundaries stood for a polycrystal. Each was taken in its easiest direction, though a real polycrystal needs the harder ones too.", "clean_boundary": {"method": "r²SCAN", "crystal": "fcc", "sigma": 3, "disorientation_deg": 60.0, "energy_J_m2": 0.024, "excess_volume_A": -0.0, "work_of_separation_J_m2": 3.15, "roomiest_hole_radius_A": 1.79, "roomiest_hole_radius_in_the_bulk_A": 1.79, "repeat_in_coincidence_cells": 1, "found_by": "A search of 3,379 trials on interatomic potentials, ranked by the learned PET-MAD, varied the grains' slide, the boundary's number of atoms and its repeat, at the crystal's composition. r²SCAN relaxed the lowest candidates, and this is the lowest of those that ended soundly, or the simplest that ties with it."}, "in_the_perfect_crystal": [{"defect": "Na on a site", "searched": {"PET-MAD": {"starts": 5, "forms": 1}, "r²SCAN": {"forms": 1}}, "forms": [{"form": "A", "Na": {"neighbours_A": {"Cu": [2.61, 2.61, 2.61, 2.61, 2.61, 2.61, 2.61, 2.61, 2.61, 2.61, 2.61, 2.61]}, "next_atom_beyond_those_A": 3.55, "Voronoi_volume_A3": 12.5, "from_the_nearest_Cu_site_A": 0.0, "Bader_charge_e": 0.74}, "over_the_lowest_form_eV": {"r²SCAN": 0.0}}], "lowest_form_over_the_lowest_state_of_Na_here_eV": {"r²SCAN": 0.0, "PBEsol": 0.0, "RPBE": 0.0}}, {"defect": "Na in place of Cu, with one Cu vacancy", "searched": {"PET-MAD": {"starts": 20, "forms": 6, "paths": 8}, "r²SCAN": {"forms": 2, "paths": 2}}, "forms": [{"form": "A", "Na": {"neighbours_A": {"Cu": [2.51, 2.51, 2.52, 2.52, 2.63, 2.63, 2.79, 2.79, 2.8, 2.8, 2.95, 3.2, 3.21]}, "next_atom_beyond_those_A": 3.61, "Voronoi_volume_A3": 14.6, "from_the_nearest_Cu_site_A": 0.47, "Bader_charge_e": 0.75}, "emptiest_Cu_site_before_it_was_emptied": {"neighbours_A": {"Cu": [2.53, 2.53, 2.53, 2.53, 2.53, 2.53, 2.53, 2.53, 2.53, 2.53, 2.53, 2.53]}, "next_atom_beyond_those_A": 3.58, "Voronoi_volume_A3": 11.4}, "nearest_atom_to_that_site_now_A": 2.06, "Na_to_that_A": 2.06, "over_the_lowest_form_eV": {"r²SCAN": 0.0}}, {"form": "B", "Na": {"neighbours_A": {"Cu": [2.6, 2.6, 2.6, 2.6, 2.6, 2.61, 2.61, 2.61, 2.62, 2.62, 2.62, 2.62]}, "next_atom_beyond_those_A": 3.54, "Voronoi_volume_A3": 12.6, "from_the_nearest_Cu_site_A": 0.02, "Bader_charge_e": 0.74}, "emptiest_Cu_site_before_it_was_emptied": {"neighbours_A": {"Cu": [2.53, 2.53, 2.53, 2.53, 2.53, 2.53, 2.53, 2.53, 2.53, 2.53, 2.53, 2.53]}, "next_atom_beyond_those_A": 3.58, "Voronoi_volume_A3": 11.4}, "nearest_atom_to_that_site_now_A": 2.43, "Na_to_that_A": 4.36, "over_the_lowest_form_eV": {"r²SCAN": 0.34}}], "lowest_form_over_the_lowest_state_of_Na_here_eV": {"r²SCAN": 0.81, "PBEsol": 0.9, "RPBE": 0.67}, "main_hops": [{"hop": 1, "between_forms": ["A", "A"], "atoms_that_move_A": [["Na", 1.6]], "Na_at_the_top": {"neighbours_A": {"Cu": [2.44, 2.44, 2.45, 2.45, 2.82, 2.82, 2.82, 2.82]}, "next_atom_beyond_those_A": 3.3, "Voronoi_volume_A3": 15.6, "Bader_charge_e": 0.76}, "top_over_its_two_ends_eV": {"r²SCAN": [0.09, 0.09]}, "top_over_the_lowest_form_eV": {"r²SCAN": 0.09}}, {"hop": 2, "between_forms": ["A", "B"], "atoms_that_move_A": [["Cu", 2.41]], "Cu_at_the_top": {"neighbours_A": {"Cu": [2.33, 2.34, 2.34, 2.35]}, "next_atom_beyond_those_A": 2.72, "Voronoi_volume_A3": 14.3, "Bader_charge_e": 0.03}, "top_over_its_two_ends_eV": {"r²SCAN": [0.8, 0.46]}, "top_over_the_lowest_form_eV": {"r²SCAN": 0.8}}], "lowest_route_in_any_direction": {"hops_in_a_repeat": 7, "repeat_A": 2.53, "highest_hop": 2, "migration_barrier_eV": {"r²SCAN": 0.8, "PBEsol": 0.82, "RPBE": 0.69}}}, {"defect": "Na as an interstitial, or on a site beside an interstitial Cu atom", "not_calculated": "The learned potential put this defect's forms, and any routes that it found, over 1 eV above another's."}], "at_the_boundary": [{"defect": "Na on a site", "searched": {"PET-MAD": {"starts": 15, "forms": 3}, "r²SCAN": {"forms": 3}}, "forms": [{"form": "A", "Na": {"height_A": 0.0, "neighbours_A": {"Cu": [2.6, 2.6, 2.6, 2.6, 2.6, 2.6, 2.61, 2.61, 2.62, 2.62, 2.62, 2.62]}, "next_atom_beyond_those_A": 3.55, "Voronoi_volume_A3": 12.5, "from_the_nearest_Cu_site_A": 0.02, "Bader_charge_e": 0.74}, "over_the_lowest_form_eV": {"r²SCAN": 0.0}}, {"form": "B", "Na": {"height_A": 2.06, "neighbours_A": {"Cu": [2.6, 2.6, 2.6, 2.6, 2.6, 2.6, 2.61, 2.61, 2.61, 2.62, 2.62, 2.62]}, "next_atom_beyond_those_A": 3.55, "Voronoi_volume_A3": 12.5, "from_the_nearest_Cu_site_A": 0.02, "Bader_charge_e": 0.74}, "over_the_lowest_form_eV": {"r²SCAN": 0.01}}, {"form": "C", "Na": {"height_A": 4.12, "neighbours_A": {"Cu": [2.6, 2.6, 2.6, 2.6, 2.6, 2.6, 2.61, 2.61, 2.61, 2.61, 2.61, 2.61]}, "next_atom_beyond_those_A": 3.55, "Voronoi_volume_A3": 12.5, "from_the_nearest_Cu_site_A": 0.01, "Bader_charge_e": 0.74}, "over_the_lowest_form_eV": {"r²SCAN": 0.03}}], "lowest_form_over_the_lowest_state_of_Na_here_eV": {"r²SCAN": 0.0, "PBEsol": 0.0, "RPBE": 0.0}}, {"defect": "Na in place of Cu, with one Cu vacancy", "searched": {"PET-MAD": {"starts": 59, "forms": 27, "paths": 90}, "r²SCAN": {"forms": 9, "paths": 3, "further_tops_looked_at": 5}}, "forms": [{"form": "A", "Na": {"height_A": 0.42, "neighbours_A": {"Cu": [2.51, 2.51, 2.52, 2.52, 2.63, 2.64, 2.79, 2.79, 2.79, 2.93, 2.93, 3.16, 3.17]}, "next_atom_beyond_those_A": 3.63, "Voronoi_volume_A3": 14.7, "from_the_nearest_Cu_site_A": 0.51, "Bader_charge_e": 0.75}, "emptiest_Cu_site_before_it_was_emptied": {"height_A": 2.07, "neighbours_A": {"Cu": [2.53, 2.53, 2.53, 2.53, 2.53, 2.53, 2.53, 2.53, 2.53, 2.53, 2.53, 2.53]}, "next_atom_beyond_those_A": 3.57, "Voronoi_volume_A3": 11.4}, "nearest_atom_to_that_site_now_A": 2.02, "Na_to_that_A": 2.02, "over_the_lowest_form_eV": {"r²SCAN": 0.0}}, {"form": "B", "Na": {"height_A": 0.0, "neighbours_A": {"Cu": [2.51, 2.51, 2.52, 2.53, 2.63, 2.64, 2.78, 2.78, 2.79, 2.8, 2.91]}, "next_atom_beyond_those_A": 3.24, "Voronoi_volume_A3": 14.6, "from_the_nearest_Cu_site_A": 0.41, "Bader_charge_e": 0.75}, "emptiest_Cu_site_before_it_was_emptied": {"height_A": 0.0, "neighbours_A": {"Cu": [2.53, 2.53, 2.53, 2.53, 2.53, 2.53, 2.53, 2.53, 2.53, 2.53, 2.53, 2.53]}, "next_atom_beyond_those_A": 3.58, "Voronoi_volume_A3": 11.4}, "nearest_atom_to_that_site_now_A": 2.12, "Na_to_that_A": 2.12, "over_the_lowest_form_eV": {"r²SCAN": 0.02}}, {"form": "C", "Na": {"height_A": 4.12, "neighbours_A": {"Cu": [2.51, 2.51, 2.52, 2.52, 2.63, 2.63, 2.78, 2.79, 2.79, 2.79, 2.91]}, "next_atom_beyond_those_A": 3.23, "Voronoi_volume_A3": 14.5, "from_the_nearest_Cu_site_A": 0.41, "Bader_charge_e": 0.75}, "emptiest_Cu_site_before_it_was_emptied": {"height_A": 4.13, "neighbours_A": {"Cu": [2.53, 2.53, 2.53, 2.53, 2.53, 2.53, 2.53, 2.53, 2.53, 2.53, 2.53, 2.53]}, "next_atom_beyond_those_A": 3.57, "Voronoi_volume_A3": 11.4}, "nearest_atom_to_that_site_now_A": 2.11, "Na_to_that_A": 2.11, "over_the_lowest_form_eV": {"r²SCAN": 0.06}}, {"form": "D", "Na": {"height_A": 0.0, "neighbours_A": {"Cu": [2.6, 2.6, 2.61, 2.61, 2.61, 2.61, 2.61, 2.61, 2.62, 2.62, 2.62, 2.62]}, "next_atom_beyond_those_A": 3.54, "Voronoi_volume_A3": 12.6, "from_the_nearest_Cu_site_A": 0.02, "Bader_charge_e": 0.74}, "emptiest_Cu_site_before_it_was_emptied": {"height_A": 0.0, "neighbours_A": {"Cu": [2.53, 2.53, 2.53, 2.53, 2.53, 2.53, 2.53, 2.53, 2.53, 2.53, 2.53, 2.53]}, "next_atom_beyond_those_A": 3.58, "Voronoi_volume_A3": 11.4}, "nearest_atom_to_that_site_now_A": 2.44, "Na_to_that_A": 4.37, "over_the_lowest_form_eV": {"r²SCAN": 0.33}}], "lowest_form_over_the_lowest_state_of_Na_here_eV": {"r²SCAN": 0.79, "PBEsol": 0.88, "RPBE": 0.65}, "main_hops": [{"hop": 1, "between_forms": ["B", "B"], "atoms_that_move_A": [["Na", 1.72]], "Na_at_the_top": {"height_A": 0.0, "neighbours_A": {"Cu": [2.42, 2.45, 2.45, 2.46, 2.82, 2.82, 2.83, 2.83]}, "next_atom_beyond_those_A": 3.29, "Voronoi_volume_A3": 15.6, "Bader_charge_e": 0.76}, "top_over_its_two_ends_eV": {"r²SCAN": [0.11, 0.11]}, "top_over_the_lowest_form_eV": {"r²SCAN": 0.14}}, {"hop": 2, "between_forms": ["B", "one that isn't listed"], "atoms_that_move_A": [["Cu", 2.34]], "Cu_at_the_top": {"height_A": 0.0, "neighbours_A": {"Cu": [2.26, 2.36, 2.36, 2.37, 2.66, 2.66, 2.68, 2.68]}, "next_atom_beyond_those_A": 3.2, "Voronoi_volume_A3": 14.2, "Bader_charge_e": 0.04}, "top_over_the_lowest_form_eV": {"r²SCAN": 0.73}}, {"hop": 3, "between_forms": ["D", "B"], "atoms_that_move_A": [["Cu", 2.42]], "Cu_at_the_top": {"height_A": 0.0, "neighbours_A": {"Cu": [2.27, 2.36, 2.36, 2.37]}, "next_atom_beyond_those_A": 2.69, "Voronoi_volume_A3": 14.2, "Bader_charge_e": 0.02}, "top_over_its_two_ends_eV": {"r²SCAN": [0.43, 0.74]}, "top_over_the_lowest_form_eV": {"r²SCAN": 0.76}}], "lowest_route_along_[1-10]": {"hops_in_a_repeat": 10, "repeat_A": {"[1-10]": 1.27, "[11-2]": 2.19}, "highest_hop": 3, "migration_barrier_eV": {"r²SCAN": 0.76, "PBEsol": 0.79, "RPBE": 0.66}}, "lowest_route_along_[11-2]": {"hops_in_a_repeat": 10, "repeat_A": {"[1-10]": 1.27, "[11-2]": 2.19}, "highest_hop": 3, "migration_barrier_eV": {"r²SCAN": 0.76, "PBEsol": 0.79, "RPBE": 0.66}}}, {"defect": "Na as an interstitial, or on a site beside an interstitial Cu atom", "not_calculated": "The learned potential put this defect's forms, and any routes that it found, over 1 eV above another's."}], "result": {"in the perfect crystal": {"carried_in_r²SCAN_by": "Na in place of Cu, with one Cu vacancy", "activation_energy_eV": {"r²SCAN": 1.61, "PBEsol": 1.72, "RPBE": 1.37}}, "along [1-10]": {"carried_in_r²SCAN_by": "Na in place of Cu, with one Cu vacancy", "activation_energy_eV": {"r²SCAN": 1.55, "PBEsol": 1.67, "RPBE": 1.31}}, "along [11-2]": {"carried_in_r²SCAN_by": "Na in place of Cu, with one Cu vacancy", "activation_energy_eV": {"r²SCAN": 1.55, "PBEsol": 1.67, "RPBE": 1.31}}, "segregation_energy_eV_negative_if_bound": {"r²SCAN": 0.0, "PBEsol": 0.0, "RPBE": 0.0}, "easiest_top_over_the_lowest_state_in_the_perfect_crystal_eV": {"r²SCAN": 1.56, "PBEsol": 1.67, "RPBE": 1.31}, "easiest_direction_less_the_perfect_crystal_eV": {"r²SCAN": -0.06, "PBEsol": -0.05, "RPBE": -0.06}, "agreement": "In r²SCAN and RPBE the activation energy is lower along the boundary. In PBEsol the difference is within 0.05 eV of zero. They span 0.01 eV, or 17% of the largest.", "with_the_segregation_energy_counted": {"about": "That difference plus the segregation energy is the change in the activation energy of the flux of Na, while it's dilute and in equilibrium with the perfect crystal. A strongly bound one soon fills its sites, and then gains less.", "easiest_direction_less_the_perfect_crystal_eV": {"r²SCAN": -0.05, "PBEsol": -0.05, "RPBE": -0.06}, "agreement": "In RPBE that flux has a lower activation energy along the boundary. In r²SCAN and PBEsol the difference is within 0.05 eV of zero. They span 0.01 eV, or 17% of the largest."}, "log10_rates": {"about": "The common logarithm of (kT/h) exp(−E/kT), per second, with that activation energy as E. The prefactor is assumed, and entropies and correlation are left out, so it may be off by a few powers of ten.", "at_100_C": {"easiest direction": {"r²SCAN": -8.0, "PBEsol": -9.7, "RPBE": -4.8, "spread": 4.9}, "perfect crystal": {"r²SCAN": -8.9, "PBEsol": -10.3, "RPBE": -5.6, "spread": 4.7}}, "at_400_C": {"easiest direction": {"r²SCAN": 1.5, "PBEsol": 0.6, "RPBE": 3.3, "spread": 2.7}, "perfect crystal": {"r²SCAN": 1.1, "PBEsol": 0.3, "RPBE": 2.9, "spread": 2.6}}}}, "structures": {"of": "Na in place of Cu, with one Cu vacancy, at the boundary, relaxed in r²SCAN", "cell_A": [[7.5851, -4.3793, 0.0], [7.5851, 4.3793, 0.0], [0.0, 0.0, 24.7719]], "boundary_at_z_A": 12.39, "symbols": "Cu Cu Cu Cu Cu Cu Cu Cu Cu Cu Cu Cu Cu Cu Cu Cu Cu Cu Cu Cu Cu Cu Cu Cu Cu Cu Cu Cu Cu Cu Cu Cu Cu Cu Cu Cu Cu Cu Cu Cu Cu Cu Cu Cu Cu Cu Cu Cu Cu Cu Cu Cu Cu Cu Cu Cu Cu Cu Cu Cu Cu Cu Cu Cu Cu Cu Cu Cu Cu Cu Cu Cu Cu Cu Cu Cu Cu Cu Cu Cu Cu Cu Cu Cu Cu Cu Cu Cu Cu Cu Cu Cu Cu Cu Cu Cu Cu Cu Cu Cu Cu Cu Cu Cu Cu Cu Cu Cu Cu Cu Cu Cu Cu Cu Cu Cu Cu Cu Cu Cu Cu Cu Cu Cu Cu Cu Cu Cu Cu Cu Cu Cu Cu Cu Cu Cu Cu Cu Cu Cu Cu Cu Na", "lowest_form_A": [[1.26, 0.0, 0.0], [3.79, -0.0, 0.0], [5.06, 2.19, 0.0], [5.06, -2.19, 0.0], [6.32, -0.0, 0.0], [7.58, 2.19, 0.0], [7.58, -2.19, 0.0], [8.85, 0.0, 0.0], [10.11, 2.19, 0.0], [10.11, -2.19, 0.0], [11.38, -0.0, 0.0], [13.91, -0.0, 0.0], [1.25, 1.45, 2.07], [2.5, 0.72, 4.14], [1.23, -0.02, 6.19], [1.23, 1.43, 8.27], [2.59, 0.77, 14.47], [1.3, 1.48, 16.52], [1.29, 0.02, 18.58], [2.55, 0.74, 20.65], [1.27, 1.47, 22.71], [3.78, 1.45, 2.07], [5.03, 0.72, 4.14], [3.75, -0.01, 6.21], [3.73, 1.43, 8.3], [5.0, 0.73, 10.34], [3.96, 0.02, 12.46], [5.12, 0.78, 14.5], [3.83, 1.49, 16.54], [3.82, 0.02, 18.59], [5.07, 0.74, 20.65], [3.8, 1.47, 22.71], [5.04, 3.64, 2.07], [6.29, 2.91, 4.12], [5.02, 2.17, 6.21], [5.01, 3.63, 8.26], [6.29, 2.91, 10.32], [5.09, 2.22, 12.4], [6.38, 2.96, 14.44], [5.1, 3.68, 16.53], [5.09, 2.21, 18.59], [6.34, 2.94, 20.65], [5.07, 3.66, 22.71], [5.04, -0.73, 2.07], [6.3, -1.47, 4.12], [5.01, -2.19, 6.17], [5.0, -0.74, 8.27], [6.26, -1.45, 10.31], [5.08, -2.17, 12.38], [6.35, -1.42, 14.46], [5.09, -0.71, 16.52], [5.08, -2.17, 18.58], [6.34, -1.45, 20.64], [5.07, -0.72, 22.71], [6.31, 1.45, 2.07], [7.56, 0.72, 4.12], [6.29, -0.02, 6.2], [6.27, 1.44, 8.26], [7.55, 0.68, 10.3], [6.37, 0.04, 12.4], [7.63, 0.77, 14.46], [6.36, 1.49, 16.53], [6.35, 0.02, 18.58], [7.6, 0.75, 20.64], [6.33, 1.47, 22.71], [7.57, 3.64, 2.06], [8.82, 2.91, 4.12], [7.54, 2.17, 6.18], [7.54, 3.63, 8.22], [8.78, 2.78, 10.19], [7.61, 2.21, 12.37], [8.9, 2.96, 14.43], [7.63, 3.68, 16.5], [7.62, 2.21, 18.58], [8.87, 2.93, 20.64], [7.6, 3.66, 22.7], [7.57, -0.74, 2.06], [8.83, -1.48, 4.13], [7.55, -2.21, 6.18], [7.55, -0.77, 8.26], [8.84, -1.53, 10.34], [7.57, -2.11, 12.38], [8.88, -1.44, 14.46], [7.62, -0.7, 16.52], [7.61, -2.17, 18.58], [8.87, -1.44, 20.64], [7.59, -0.72, 22.7], [8.84, 1.45, 2.06], [10.09, 0.72, 4.12], [8.82, -0.03, 6.17], [8.8, 1.4, 8.2], [10.08, 0.69, 10.31], [8.86, 0.03, 12.38], [10.15, 0.75, 14.46], [8.89, 1.49, 16.52], [8.88, 0.02, 18.58], [10.13, 0.74, 20.64], [8.86, 1.47, 22.71], [10.1, 3.64, 2.07], [11.35, 2.92, 4.13], [10.07, 2.18, 6.18], [10.06, 3.65, 8.27], [11.3, 2.96, 10.34], [10.16, 2.16, 12.38], [11.4, 2.94, 14.46], [10.15, 3.68, 16.52], [10.14, 2.21, 18.58], [11.4, 2.93, 20.65], [10.12, 3.66, 22.71], [10.1, -0.74, 2.07], [11.35, -1.47, 4.14], [10.08, -2.21, 6.21], [10.07, -0.77, 8.27], [11.34, -1.5, 10.34], [10.2, -2.03, 12.46], [11.44, -1.42, 14.5], [10.14, -0.71, 16.52], [10.14, -2.17, 18.59], [11.4, -1.45, 20.65], [10.12, -0.72, 22.71], [11.36, 1.46, 2.06], [12.62, 0.72, 4.12], [11.34, -0.01, 6.2], [11.32, 1.46, 8.25], [12.57, 0.74, 10.3], [11.43, 0.04, 12.39], [12.69, 0.76, 14.46], [11.42, 1.48, 16.52], [11.41, 0.02, 18.58], [12.66, 0.74, 20.64], [11.39, 1.47, 22.71], [13.89, 1.45, 2.06], [15.14, 0.72, 4.12], [13.86, -0.02, 6.18], [13.83, 1.46, 8.2], [15.0, 0.76, 10.19], [13.92, 0.04, 12.36], [15.22, 0.77, 14.43], [13.94, 1.49, 16.52], [13.94, 0.02, 18.58], [15.19, 0.74, 20.64], [13.92, 1.47, 22.7], [1.51, 0.16, 11.97]], "top_of_the_easiest_route_A": [[1.26, 0.0, 0.0], [3.79, 0.0, 0.0], [5.06, 2.19, 0.0], [5.06, -2.19, 0.0], [6.32, 0.0, 0.0], [7.58, 2.19, 0.0], [7.58, -2.19, 0.0], [8.85, 0.0, 0.0], [10.11, 2.19, 0.0], [10.11, -2.19, 0.0], [11.38, 0.0, 0.0], [13.91, 0.0, 0.0], [1.26, 1.46, 2.06], [2.52, 0.73, 4.12], [1.26, 0.0, 6.18], [1.24, 1.47, 8.23], [2.57, 0.81, 10.22], [2.57, 0.81, 14.55], [1.24, 1.47, 16.55], [1.26, 0.0, 18.59], [2.52, 0.73, 20.65], [1.26, 1.46, 22.71], [3.79, 1.46, 2.06], [5.05, 0.74, 4.12], [3.78, 0.0, 6.18], [3.81, 1.48, 8.21], [5.08, 0.73, 10.24], [4.2, 1.16, 12.39], [5.08, 0.73, 14.54], [3.8, 1.48, 16.57], [3.78, 0.0, 18.59], [5.05, 0.74, 20.65], [3.79, 1.46, 22.71], [5.05, 3.65, 2.06], [6.32, 2.92, 4.12], [5.06, 2.2, 6.18], [5.04, 3.66, 8.27], [6.3, 2.94, 10.35], [6.3, 2.93, 14.43], [5.04, 3.66, 16.5], [5.06, 2.2, 18.6], [6.32, 2.92, 20.65], [5.05, 3.65, 22.71], [5.05, -0.73, 2.06], [6.31, -1.46, 4.12], [5.04, -2.19, 6.18], [5.04, -0.73, 8.23], [6.28, -1.45, 10.3], [4.98, -2.14, 12.39], [6.28, -1.46, 14.47], [5.04, -0.73, 16.54], [5.04, -2.19, 18.59], [6.31, -1.46, 20.65], [5.05, -0.73, 22.71], [6.32, 1.46, 2.06], [7.58, 0.73, 4.12], [6.31, 0.0, 6.18], [6.32, 1.48, 8.23], [7.56, 0.74, 10.3], [6.27, 0.0, 12.39], [7.56, 0.74, 14.47], [6.32, 1.48, 16.54], [6.31, 0.0, 18.59], [7.58, 0.73, 20.65], [6.32, 1.46, 22.71], [7.58, 3.65, 2.06], [8.85, 2.92, 4.12], [7.58, 2.19, 6.18], [7.57, 3.65, 8.24], [8.82, 2.88, 10.26], [7.48, 2.19, 12.39], [8.83, 2.88, 14.51], [7.57, 3.65, 16.53], [7.58, 2.19, 18.6], [8.85, 2.92, 20.65], [7.58, 3.65, 22.71], [7.58, -0.73, 2.06], [8.84, -1.46, 4.12], [7.57, -2.19, 6.18], [7.57, -0.73, 8.24], [8.79, -1.46, 10.3], [7.47, -2.15, 12.39], [8.79, -1.46, 14.47], [7.56, -0.73, 16.53], [7.57, -2.19, 18.6], [8.84, -1.46, 20.65], [7.58, -0.73, 22.71], [8.85, 1.46, 2.06], [10.11, 0.73, 4.13], [8.84, -0.0, 6.18], [8.85, 1.44, 8.23], [10.1, 0.71, 10.32], [8.72, 0.08, 12.39], [10.1, 0.71, 14.46], [8.85, 1.44, 16.55], [8.84, -0.0, 18.59], [10.11, 0.73, 20.65], [8.85, 1.46, 22.71], [10.11, 3.65, 2.06], [11.37, 2.92, 4.12], [10.11, 2.19, 6.19], [10.1, 3.66, 8.25], [11.33, 2.97, 10.36], [10.1, 2.06, 12.39], [11.33, 2.97, 14.41], [10.1, 3.66, 16.52], [10.11, 2.19, 18.58], [11.37, 2.92, 20.65], [10.11, 3.65, 22.71], [10.11, -0.73, 2.06], [11.37, -1.46, 4.12], [10.1, -2.18, 6.18], [10.11, -0.74, 8.26], [11.39, -1.48, 10.37], [9.93, -1.92, 12.38], [11.39, -1.48, 14.4], [10.11, -0.74, 16.51], [10.1, -2.18, 18.59], [11.37, -1.46, 20.65], [10.11, -0.73, 22.71], [11.38, 1.46, 2.07], [12.64, 0.73, 4.13], [11.37, 0.0, 6.2], [11.36, 1.47, 8.26], [12.62, 0.75, 10.32], [11.4, -0.01, 12.39], [12.62, 0.75, 14.45], [11.36, 1.47, 16.51], [11.37, 0.0, 18.58], [12.64, 0.73, 20.65], [11.37, 1.46, 22.71], [13.9, 1.46, 2.06], [15.16, 0.73, 4.12], [13.9, 0.0, 6.19], [13.88, 1.47, 8.24], [15.14, 0.74, 10.28], [13.86, 0.02, 12.39], [15.14, 0.74, 14.49], [13.88, 1.47, 16.54], [13.9, 0.0, 18.58], [15.16, 0.73, 20.65], [13.9, 1.46, 22.71], [1.51, 0.02, 12.39]]}, "run_times": ["search for forms and paths on the learned potential PET-MAD, 13 runs (107 to 144 atoms): 2 to 2,418 s each on 8 vCPUs (AMD EPYC, Intel Xeon).", "search for forms and paths on the learned potential PET-MAD, 2 runs (143 to 145 atoms): 276 to 6,833 s each on 16 vCPUs (Intel Xeon).", "force constants on the learned potential PET-MAD, from which DFT's optimiser starts, 7 runs (143 to 144 atoms): 58 to 131 s each on 8 vCPUs (AMD EPYC, Intel Xeon).", "r²SCAN relaxations of forms, paths and saddles in the DFT code, 8 runs (143 to 144 atoms): 16 to 45 s each on one H100.", "r²SCAN single point, with a search for lower electronic states, in the DFT code, 15 runs (107 to 144 atoms): 35 to 60 s each on one H100.", "PBEsol stresses of the perfect crystal, for its lattice, in the DFT code (1 atoms): 4 s on 16 vCPUs (AMD EPYC).", "PBEsol single point, with a search for lower electronic states, in the DFT code, 6 runs (143 to 144 atoms): 24 to 32 s each on one H100.", "RPBE stresses of the perfect crystal, for its lattice, in the DFT code (1 atoms): 5 s on 16 vCPUs (AMD EPYC).", "RPBE single point, with a search for lower electronic states, in the DFT code, 6 runs (143 to 144 atoms): 24 to 31 s each on one H100.", "r²SCAN single point, with a search for lower electronic states, in the DFT code, 2 runs (108 to 144 atoms): 371 to 880 s each on 16 vCPUs (AMD EPYC).", "PBEsol single point, with a search for lower electronic states, in the DFT code (144 atoms): 567 s on 16 vCPUs (AMD EPYC).", "RPBE single point, with a search for lower electronic states, in the DFT code (144 atoms): 441 s on 16 vCPUs (AMD EPYC).", "r²SCAN relaxations of forms, paths and saddles in the DFT code, 5 runs (107 to 108 atoms): 194 to 372 s each on 8 vCPUs (AMD EPYC 9755).", "PBEsol single point, with a search for lower electronic states, in the DFT code, 4 runs (107 to 108 atoms): 311 to 604 s each on 8 vCPUs (AMD EPYC, AMD EPYC 9755).", "RPBE single point, with a search for lower electronic states, in the DFT code, 4 runs (107 to 108 atoms): 339 to 777 s each on 8 vCPUs (AMD EPYC, AMD EPYC 9755)."]}